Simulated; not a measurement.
{"formula": "C8H20I4N2Pb", "space_group": "P2_1/c", "property": "electric field gradients and quadrupole couplings", "method": {"name": "r²SCAN+rVV10", "program": "dft", "known_error": "In our tests on 74 crystals, 83 quadrupole couplings of various elements lay typically 10% from the measured ones, and within 25% four times in five, though small ones can be far off."}, "notes": ["The gradients are for atoms at rest. Vzz is the tensor's principal value of largest size. A coupling is the size of eQVzz/h, for the isotope's tabulated quadrupole moment Q (Stone, IAEA, INDC(NDS)-0833, 2021). A site's number counts its element's sites in the structure's order.", "Spin–orbit coupling is left out, which can move the gradients at and beside Pb and I. In our tests it moved some heavy elements' by next to nothing, and Bi's in Bi₂Se₃ by over half.", "We haven't compared a gradient at Pb with measurement, so the known error doesn't cover it.", "Our tests had no ²H, and no ¹⁴N in a molecule. Where water or a CH₃, NH₃ or NH₄ group turns, a measured coupling is an average, and can be far smaller.", "The remaining notes are on the crystal's structure and ground state.", "Without spin–orbit coupling, the gap in r²SCAN+rVV10 of a halide of Tl or Pb is typically about 10% too narrow.", "With spin–orbit coupling a gap in r²SCAN+rVV10 is usually too narrow, so it needn't be nearer the real one than the gap without."], "caution": "The crystal's structure or ground state is in some doubt; see the notes after the results.", "structure": {"cell": {"a": 12.09, "b": 8.662, "c": 8.779, "beta": 96.49}, "sites": [["N", "4e", 0.2113, 0.0814, 0.624], ["H", "4e", 0.1275, 0.0608, 0.6184], ["H", "4e", 0.2226, 0.1898, 0.5787], ["H", "4e", 0.2101, 0.5726, 0.9396], ["H", "4e", 0.2409, 0.0834, 0.7394], ["H", "4e", 0.2751, 0.6429, 0.1169], ["H", "4e", 0.3623, 0.1057, 0.4138], ["H", "4e", 0.3768, 0.662, 0.8198], ["H", "4e", 0.4194, 0.1696, 0.6879], ["H", "4e", 0.4467, 0.7186, 0.998], ["H", "4e", 0.4703, 0.5195, 0.2209], ["Pb", "2a", 0, 0, 0], ["C", "4e", 0.2667, 0.5425, 0.0411], ["C", "4e", 0.3781, 0.0111, 0.4972], ["C", "4e", 0.4329, 0.6212, 0.9181], ["C", "4e", 0.4563, 0.0713, 0.6335], ["I", "4e", -0.0032, 0.6854, 0.187], ["I", "4e", 0.2687, 0.0229, 0.0268]], "relaxed_in": "r²SCAN+rVV10", "starting_structure": "a measured one from the Crystallography Open Database"}, "values": {"sites": {"N": {"Vzz_1e21_V_per_m2": 1.28, "asymmetry": 0.34, "isotope": "14N", "quadrupole_coupling_size_MHz": 0.634, "highest_NQR_line_MHz": 0.529}, "H1": {"Vzz_1e21_V_per_m2": 3.1, "asymmetry": 0.02, "isotope": "2H", "quadrupole_coupling_size_MHz": 0.215, "highest_NQR_line_MHz": 0.162}, "H2": {"Vzz_1e21_V_per_m2": 2.79, "asymmetry": 0.03, "isotope": "2H", "quadrupole_coupling_size_MHz": 0.192, "highest_NQR_line_MHz": 0.146}, "H3": {"Vzz_1e21_V_per_m2": 2.65, "asymmetry": 0.08, "isotope": "2H", "quadrupole_coupling_size_MHz": 0.183, "highest_NQR_line_MHz": 0.141}, "H4": {"Vzz_1e21_V_per_m2": 2.76, "asymmetry": 0.02, "isotope": "2H", "quadrupole_coupling_size_MHz": 0.191, "highest_NQR_line_MHz": 0.144}, "H5": {"Vzz_1e21_V_per_m2": 2.66, "asymmetry": 0.08, "isotope": "2H", "quadrupole_coupling_size_MHz": 0.184, "highest_NQR_line_MHz": 0.141}, "H6": {"Vzz_1e21_V_per_m2": 2.59, "asymmetry": 0.03, "isotope": "2H", "quadrupole_coupling_size_MHz": 0.179, "highest_NQR_line_MHz": 0.136}, "H7": {"Vzz_1e21_V_per_m2": 2.73, "asymmetry": 0.04, "isotope": "2H", "quadrupole_coupling_size_MHz": 0.189, "highest_NQR_line_MHz": 0.143}, "H8": {"Vzz_1e21_V_per_m2": 2.71, "asymmetry": 0.05, "isotope": "2H", "quadrupole_coupling_size_MHz": 0.188, "highest_NQR_line_MHz": 0.143}, "H9": {"Vzz_1e21_V_per_m2": 2.67, "asymmetry": 0.03, "isotope": "2H", "quadrupole_coupling_size_MHz": 0.184, "highest_NQR_line_MHz": 0.14}, "H10": {"Vzz_1e21_V_per_m2": 2.67, "asymmetry": 0.02, "isotope": "2H", "quadrupole_coupling_size_MHz": 0.184, "highest_NQR_line_MHz": 0.139}, "Pb": {"Vzz_1e21_V_per_m2": -7.85, "asymmetry": 0.21}, "C1": {"Vzz_1e21_V_per_m2": 4.24, "asymmetry": 0.08}, "C2": {"Vzz_1e21_V_per_m2": 0.66, "asymmetry": 0.2}, "C3": {"Vzz_1e21_V_per_m2": -0.62, "asymmetry": 0.72}, "C4": {"Vzz_1e21_V_per_m2": -0.4, "asymmetry": 0.59}, "I1": {"Vzz_1e21_V_per_m2": 29.7, "asymmetry": 0.35, "Vzz_axis": "at 70° to the line to its nearest atom, an H", "isotope": "127I", "quadrupole_coupling_size_MHz": 494, "highest_NQR_line_MHz": 145}, "I2": {"Vzz_1e21_V_per_m2": 14.4, "asymmetry": 0.13, "Vzz_axis": "at 89° to the line to its nearest atom, an H", "isotope": "127I", "quadrupole_coupling_size_MHz": 239, "highest_NQR_line_MHz": 71.5}}}, "ground_state": {"method": "r²SCAN+rVV10", "program": "dft", "energy_above_hull_meV_per_atom": 44, "magnetic_order": "none"}, "notes_on_the_results": {"notes": ["By Löwdin's projections, I1's p orbital along the axis of Vzz holds 1.63 electrons, and the two across it 1.91 each on average; I2's p orbital along the axis of Vzz holds 1.76 electrons, and the two across it 1.89 each on average. These counts move charge from anions to cations, so they compare only between sites with like neighbours, and to about 0.03 electron. In our tests such counts followed large changes of a gradient, but not always those of about 10%.", "The remaining notes are on the crystal's structure and ground state.", "The ground state's band edges weren't searched for again with spin–orbit coupling, so its gap with that may be too wide."]}, "run_times": {"this_property": ["r²SCAN+rVV10 single point with electric field gradients (70 atoms, 48 k-points): 31 s on 16 vCPUs (AMD EPYC).", "r²SCAN+rVV10 single point (70 atoms, 48 k-points): 49 s on 16 vCPUs (AMD EPYC).", "Together these used 21 vCPU-minutes."]}}